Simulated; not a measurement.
{"material": "amorphous Hf₅₅Ta₃₄Y₁₁ oxide", "family": "amorphous high-κ oxides", "design": {"base": "Hf", "second": "Ta", "second_percent": 34, "third": "Y", "third_percent": 11, "fourth": null, "fourth_percent": 0, "nitrogen": 0}, "nominal_atomic_percent": {"Hf": 17.66, "O": 67.9, "Ta": 10.91, "Y": 3.53}, "method": "One cell of this glass, which learned potentials quenched from the melt and DFT then relaxed. One cell's values scatter about the glass's. Springs kept the hot anions from pairing. So fast a quench leaves more disorder than a real glass has, and the composition may really crystallise or unmix. VASP then calculated the cells in r²SCAN+rVV10 at one k-point, without spin. A learned potential proposes how the ions follow a strain or a field, and directions in which it slides are pinned. That can leave one cell's modulus a fifth too high. The moduli are Voigt's averages, an upper bound. Neighbours are counted within 1.32 times the cation's usual distance to its three nearest anions, and their means are over the cations. The mean bond length averages each kind of bond's median. The formation energy is from the elements' crystals and molecules, with no correction. The electrons' responses are plain r²SCAN's. The spectrum is of independent electrons on a finer mesh, with the empty bands raised by HSE06's shift. Tauc's line is fitted where α is 30,000 to 200,000 per cm, and no gap is given where it ends well below the cells' lowest transitions. The index is at 633 nm, from ε∞ in a finite field, with that spectrum's dispersion.", "check_against_measurements": {"summary": "Against measurements on dense films and bulk glasses of oxides and oxynitrides, this method's mean error, and its root-mean-square error in a change, were: density 1% low and 5% (45 cases); Young's modulus 18% low and 21% (29 cases); index 1% high and 3% (34 cases); dielectric constant κ 3% low and 37% (76 cases); Tauc gap 13% low and 23% (31 cases, and 1 with no value). Over amorphous materials of all sorts, they were 1% high and 2% for 50 bond lengths, and 1% high and 13% for 53 coordination numbers. No formation energy or thermal conductivity was compared.", "properties": {"density": {"bar": "met", "least_change_taken_as_resolved": "12%"}, "Young's modulus": {"bar": "missed, with an error in a change of 21% (23% among films), against a bar of 11% and 64% for predicting no change", "least_change_taken_as_resolved": "26%"}, "refractive index": {"bar": "missed, with an error in a change of 4.1% among films, against a bar of 3.5% and 19% for predicting no change", "least_change_taken_as_resolved": "7%"}, "dielectric constant κ": {"bar": "missed, with an error in a change of 37% (45% among films), against a bar of 15% and 90% for predicting no change", "least_change_taken_as_resolved": "57%"}, "Tauc gap": {"bar": "missed, with an error in a change of 23%, against a bar of 9% and 39% for predicting no change", "least_change_taken_as_resolved": "26%"}, "mean bond length": {"bar": "missed, with an error in a change of 2.7% among films, against a bar of 2% and 22% for predicting no change", "least_change_taken_as_resolved": "4%"}, "mean coordination number": {"bar": "missed, with an error in a change of 13% (15% among films), against a bar of 10% and 69% for predicting no change", "least_change_taken_as_resolved": "17%"}}}, "atoms_in_the_cell": {"Hf": 18, "O": 68, "Ta": 11, "Y": 3}, "density_g_per_cm3": 8.631, "youngs_modulus_gpa": 126.5, "mean_coordination": 6.219, "mean_bond_length_angstrom": 2.087, "formation_energy_ev_per_atom": -3.496, "static_dielectric_constant": 19.106, "refractive_index": 2.102, "tauc_gap_ev": 4.982, "bulk_modulus_gpa": 102.704, "shear_modulus_gpa": 48.852, "electronic_dielectric_constant": 4.272, "hse06_gap_between_levels_at_gamma_ev": 4.768, "failures": [], "structure_from_the_learned_potential": {"cubic_cell_side_angstrom": 10.861, "positions_angstrom": {"Hf": [[9.125, 10.577, 1.791], [2.094, 4.585, 9.598], [5.68, 0.436, 1.088], [5.023, 9.067, 5.147], [9.101, 4.705, 9.273], [2.645, 3.169, 6.694], [3.107, 8.279, 8.553], [2.207, 10.738, 6.588], [0.164, 2.452, 0.348], [0.721, 10.356, 9.663], [7.482, 1.939, 9.883], [2.146, 7.539, 0.833], [4.068, 3.182, 0.956], [4.832, 6.401, 2.552], [8.302, 10.389, 4.948], [5.197, 3.792, 8.818], [6.129, 3.51, 3.557], [4.673, 5.793, 6.071]], "O": [[8.024, 3.693, 2.919], [2.984, 3.203, 2.765], [7.77, 6.141, 4.957], [6.869, 6.941, 2.394], [2.114, 3.063, 0.228], [0.024, 10.481, 7.566], [2.15, 9.076, 10.425], [5.275, 5.156, 4.256], [7.763, 8.652, 7.608], [3.576, 0.869, 1.458], [0.152, 4.242, 9.944], [7.282, 7.294, 10.03], [1.213, 7.886, 7.481], [0.403, 1.578, 9.253], [1.748, 1.281, 4.033], [2.369, 6.594, 9.829], [5.739, 10.225, 10.223], [9.065, 2.993, 10.796], [10.698, 3.526, 4.574], [4.089, 10.568, 4.094], [3.706, 1.291, 6.571], [7.996, 5.774, 7.7], [10.747, 0.289, 0.521], [6.119, 1.987, 8.079], [3.727, 9.3, 6.665], [7.849, 0.281, 3.248], [6.439, 0.129, 5.812], [1.101, 1.791, 6.519], [9.49, 8.561, 2.664], [3.228, 6.696, 7.118], [5.46, 2.193, 10.586], [9.78, 6.637, 9.167], [2.815, 6.044, 2.111], [4.67, 2.353, 4.591], [2.427, 10.32, 8.484], [4.309, 7.497, 4.213], [1.337, 9.623, 5.165], [8.752, 5.661, 0.411], [5.435, 2.008, 2.389], [7.676, 0.833, 0.71], [7.002, 2.997, 5.458], [5.446, 5.597, 8.016], [1.513, 8.735, 2.443], [7.179, 3.912, 9.448], [5.74, 7.497, 6.414], [10.134, 9.006, 9.634], [4.119, 4.577, 10.354], [4.682, 3.738, 6.699], [9.466, 1.205, 5.681], [1.469, 4.673, 7.596], [10.214, 1.837, 2.387], [9.465, 8.592, 5.189], [5.336, 4.53, 1.866], [0.16, 4.121, 1.748], [8.188, 9.049, 0.59], [10.28, 10.58, 3.722], [5.876, 9.5, 1.791], [6.998, 8.842, 4.427], [5.058, 8.038, 9.116], [4.477, 7.586, 0.857], [9.609, 5.991, 3.149], [1.087, 6.917, 4.55], [8.64, 0.943, 8.554], [10.379, 6.088, 6.484], [0.129, 7.221, 0.756], [9.562, 3.372, 7.684], [3.161, 3.108, 8.586], [2.614, 4.862, 5.381]], "Ta": [[6.033, 8.541, 0.105], [9.387, 7.616, 10.757], [8.11, 7.427, 3.71], [3.552, 1.329, 3.307], [0.384, 8.693, 3.895], [6.726, 7.188, 8.097], [10.766, 1.667, 4.154], [1.39, 6.281, 6.42], [10.167, 1.49, 7.63], [9.253, 4.682, 1.93], [5.671, 1.808, 6.258]], "Y": [[8.912, 4.542, 5.832], [1.559, 4.827, 3.372], [9.858, 8.154, 7.441]]}}, "structure_relaxed_by_dft": {"cubic_cell_side_angstrom": 10.805, "positions_angstrom": {"Hf": [[9.036, 10.558, 1.792], [2.075, 4.578, 9.539], [5.581, 0.434, 1.051], [4.993, 9.027, 5.089], [9.064, 4.741, 9.24], [2.625, 3.153, 6.652], [3.098, 8.252, 8.501], [2.184, 10.673, 6.548], [0.181, 2.435, 0.359], [0.743, 10.309, 9.644], [7.434, 1.967, 9.869], [2.194, 7.503, 0.827], [4.042, 3.2, 0.948], [4.828, 6.345, 2.52], [8.229, 10.258, 4.976], [5.181, 3.8, 8.77], [6.082, 3.458, 3.554], [4.665, 5.775, 6.019]], "O": [[7.978, 3.638, 2.979], [2.97, 3.211, 2.764], [7.662, 6.059, 4.91], [6.839, 6.923, 2.33], [2.106, 3.063, 0.223], [0.013, 10.408, 7.564], [2.186, 9.047, 10.374], [5.218, 5.102, 4.213], [7.743, 8.691, 7.446], [3.511, 0.874, 1.417], [0.136, 4.2, 9.887], [7.309, 7.308, 9.932], [1.231, 7.882, 7.414], [0.413, 1.584, 9.222], [1.688, 1.284, 4.003], [2.363, 6.58, 9.749], [5.725, 10.179, 10.142], [8.994, 3.056, 0.08], [10.626, 3.51, 4.567], [4.011, 10.509, 4.076], [3.675, 1.28, 6.564], [8.037, 5.835, 7.664], [10.701, 0.303, 0.557], [6.102, 1.983, 8.068], [3.687, 9.235, 6.612], [7.79, 0.263, 3.294], [6.366, 0.072, 5.806], [1.069, 1.784, 6.498], [9.471, 8.476, 2.529], [3.234, 6.632, 7.109], [5.419, 2.213, 10.52], [9.808, 6.628, 9.199], [2.829, 5.963, 2.061], [4.634, 2.313, 4.582], [2.43, 10.29, 8.443], [4.282, 7.435, 4.177], [1.295, 9.574, 5.133], [8.691, 5.66, 0.432], [5.368, 1.986, 2.372], [7.597, 0.869, 0.746], [6.96, 2.953, 5.457], [5.518, 5.576, 7.919], [1.575, 8.717, 2.408], [7.16, 3.931, 9.403], [5.703, 7.494, 6.356], [10.095, 8.974, 9.665], [4.102, 4.6, 10.29], [4.655, 3.717, 6.67], [9.391, 1.159, 5.687], [1.461, 4.656, 7.552], [10.072, 1.847, 2.387], [9.418, 8.456, 5.089], [5.371, 4.492, 1.837], [0.188, 4.074, 1.736], [8.095, 9.041, 0.594], [10.207, 10.496, 3.683], [5.803, 9.468, 1.788], [6.957, 8.754, 4.361], [5.069, 8.0, 9.053], [4.467, 7.534, 0.831], [9.53, 5.891, 3.092], [1.088, 6.887, 4.493], [8.599, 0.942, 8.59], [10.342, 6.046, 6.446], [0.208, 7.106, 0.786], [9.493, 3.358, 7.66], [3.145, 3.103, 8.547], [2.599, 4.844, 5.34]], "Ta": [[6.036, 8.498, 0.102], [9.374, 7.584, 0.009], [8.107, 7.329, 3.664], [3.497, 1.333, 3.277], [0.391, 8.654, 3.822], [6.71, 7.218, 8.015], [10.652, 1.646, 4.155], [1.401, 6.258, 6.367], [10.104, 1.485, 7.615], [9.181, 4.524, 1.865], [5.625, 1.772, 6.256]], "Y": [[8.854, 4.5, 5.792], [1.514, 4.832, 3.339], [9.821, 8.088, 7.453]]}}, "run_times": ["melt and quench on the learned potential PET-MAD-S 1.6, 6 runs (96 to 100 atoms): 3,642 to 4,443 s each on 4 vCPUs (Intel Xeon).", "r²SCAN+rVV10 relaxation in VASP, 6 runs (96 to 100 atoms): 297 to 1,042 s each on 16 vCPUs (AMD EPYC, Intel Xeon).", "r²SCAN response to a field in VASP, 4 runs (96 to 100 atoms): 1,102 to 2,541 s each on 16 vCPUs (AMD EPYC, Intel Xeon).", "r²SCAN+rVV10 force constants in VASP, 4 runs (96 to 100 atoms): 473 to 845 s each on 16 vCPUs (AMD EPYC).", "r²SCAN+rVV10 elastic constants in VASP, 6 runs (96 to 100 atoms): 691 to 1,638 s each on 16 vCPUs (AMD EPYC, Intel Xeon).", "HSE06 levels in VASP, 4 runs (96 to 100 atoms): 211 to 488 s each on 16 vCPUs (AMD EPYC, Intel Xeon).", "r²SCAN optical spectrum in VASP, 4 runs (96 to 100 atoms): 559 to 860 s each on 16 vCPUs (AMD EPYC, Intel Xeon)."]}